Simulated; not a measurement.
{"formula": "Tl3Mn2I8", "space_group": "C2/m", "property": "Bader charges", "method": {"name": "r²SCAN+U+rVV10 (U = 1.7 eV on Mn), with Bader's analysis of the density", "program": "our DFT code", "known_error": "In our tests on over 100 crystals, our DFT code's and VASP's mean charges of an element differed by 0.01 e in the median, and by about 0.3 e at most, in perchlorates, where our DFT code's match a calculation with all the electrons."}, "notes": ["A Bader charge is not an oxidation state: in a salt it's usually smaller, and in an alloy it also counts how the atoms share the space.", "Our own script averages the atoms' charges, and gives any maximum of the density on a bond between two like atoms of a non-metal or metalloid to those atoms.", "Electrons between the atoms, as in an electride, count as an atom's unless the density has a maximum there.", "The values leave out spin–orbit coupling.", "The remaining notes are on the crystal's structure and ground state.", "r²SCAN+U+rVV10 can choose the wrong magnetic order, or give one to a crystal that really has none."], "caution": "The crystal's structure or ground state is in some doubt; see the notes after the results.", "structure": {"cell": {"a": 15.444, "b": 9.844, "c": 7.546, "beta": 109.59}, "sites": [["Tl", "2a", 0, 0, 0], ["Tl", "4h", 0, 0.28, 0.5], ["Mn", "4i", 0.3138, 0, 0.8793], ["I", "4i", 0.1272, 0, 0.7002], ["I", "4i", 0.3424, 0, 0.2532], ["I", "8j", 0.1331, 0.2663, 0.2366]], "relaxed_in": "r²SCAN+U+rVV10 (U = 1.7 eV on Mn)", "starting_structure": "a calculated one from the Alexandria database"}, "values": {"mean_charges_e": {"Tl": 0.62, "Mn": 1.17, "I": -0.53}, "mean_basin_volumes_Å3": {"Tl": 31.8, "Mn": 16.5, "I": 51.3}}, "ground_state": {"method": "r²SCAN+U+rVV10", "program": "our DFT code", "energy_above_hull_meV_per_atom": 101, "magnetic_order": "ferromagnetic"}, "notes_on_the_results": {"notes": ["The remaining notes are on the crystal's structure and ground state.", "The crystal comes out as a metal with its U, which suits insulators: a U favours moments, and an order of charges or orbitals that would open a gap can be missed."]}, "run_times": {"this_property": ["Our DFT code, r²SCAN+U+rVV10 single point with Bader charges (13 atoms, 192 k-points, spin-polarised): 2.1 min on 16 vCPUs (Intel Xeon)."]}}